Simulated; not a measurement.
{"formula": "Ag2GaAlS4", "space_group": "I-4", "property": "point defect", "of": {"defect": "Ag vacancy", "site": ["Ag", "2c", 0, 0.5, 0.25]}, "method": {"name": "DD-RSH-CAM supercell at one k-point, with the atoms held where r²SCAN left them after a search in PBEsol, and corrected for its size", "program": "VASP 6.6.1, with our DFT code for the band gap and the permittivities, and pydefect 0.10.1 for the correction", "known_error": "This sort of defect wasn't checked systematically, but donors' levels deeper than 0.1 eV were 0.4 eV from measured ones on average, and anion vacancies' 0.2 eV."}, "notes": ["Charges from +1 to −1 were calculated, in a supercell of 48 atoms whose images lie 10.5 Å apart. There, at one mean-value k-point, away from Γ, VASP relaxed nine defect structures with PBEsol, and then, with r²SCAN, the best at each charge that the defect held. A relaxation stops, often at its first step in the second functional, once it is predicted to gain under 4 meV more in the first or 8 meV in the second, and that gain is counted. One that runs out of steps may have up to 50 meV left. The size correction (after Kumagai and Oba) uses a static permittivity of 8.2 to 8.3 by axis. Of two sites it is on the one that is lowest at a charge of −1, by 0.03 eV in PBEsol. Its other charges were started only there, and on another site its levels may differ.", "Only the nearest neighbours are listed, so longer bonds may be left out.", "The remaining notes are on the crystal's structure and ground state.", "r²SCAN puts Cu's and Ag's filled d levels too high, so such a compound's gap is typically 0.6 to 1.1 eV too narrow, and can close."], "caution": "Some of these results are doubtful; see the notes after them.", "values": {"host_band_gap_eV": 3.33, "stable_charges": [1, -1], "further_charges_may_be_stable": true, "transition_levels": [{"charges": "+1/-1", "above_valence_band_eV": 0.44, "below_conduction_band_eV": 2.89}]}, "structure": {"cell": {"a": 5.745, "c": 10.36}, "sites": [["Ag", "2a", 0, 0, 0], ["Ag", "2c", 0, 0.5, 0.25], ["Ga", "2b", 0, 0, 0.5], ["Al", "2d", 0, 0.5, 0.75], ["S", "8g", 0.2078, 0.2514, 0.6262]], "relaxed_in": "r²SCAN", "starting_structure": "a calculated one from the Open Quantum Materials Database"}, "ground_state": {"method": "r²SCAN", "program": "our DFT code", "energy_above_hull_meV_per_atom": 1, "magnetic_order": "none"}, "notes_on_the_results": {"notes": ["VASP then ran DD-RSH-CAM on three of the defect's structures and on the perfect cell, with the atoms held. Those are the states that were stable in r²SCAN or might become so, and the hybrid hasn't tested any other charge. The valence-band top is the perfect cell's highest level, moved by r²SCAN's step from its k-point to the true top, and the gap of 3.3 eV is DD-RSH-CAM's by our DFT code. DD-RSH-CAM's share of exact exchange falls from 100% at short range to 18% at long range, which is the inverse of the crystal's electronic permittivity, and is half way between at 0.4 Å.", "As the Fermi level rises through the gap, the defect's charge goes from +1 to −1. (+1/−1) lies 0.44 eV above the valence-band top and 2.89 eV below the conduction-band bottom. It takes more than one electron at once, but there the charge 0 lies 0.05 eV higher, so near that a negative U isn't shown.", "Counting from the valence-band top, the study from r²SCAN's energies, in HSE06's gap of 2.7 eV, has (0/−1) at 0.32 eV. That puts (0/−1) 2.39 eV below HSE06's conduction-band bottom. That study's energy at a charge of 0 isn't plain r²SCAN's, whose self-interaction tends to spread a carrier. The trapped hole's energy is taken from its orbital, as calculated in the same structure without that carrier.", "At a charge of −1, its 4 nearest S (at first 2.56 Å away) move about 0.1 Å inwards. At a charge of +1, one S atom nearby moves 1.2 Å, and then has 1 S at 2.12 Å, 1 Al at 2.36 Å and 1 Ag at 2.56 Å, while one other S atom moves 0.7 Å.", "With self-interaction taken out, the study in r²SCAN traps a hole 0.32 eV from the valence-band top, at a charge of 0. Methods can differ by half an eV or more on such a carrier, even on one structure.", "No starting structure put a second hole into the first one's distortion, so a state with two may lie lower than any here, which would deepen its level or add one."]}, "run_times": {"this_property": ["Our DFT code, r²SCAN DFPT permittivity and Born charges with their ground state (8 atoms, 5×5×5 k-mesh, further k-points of its own for the field's response): 97 s on 4 vCPUs (Intel Xeon Platinum 8259CL).", "Our DFT code, RPA@r²SCAN dielectric matrix at one q-point with its ground state (8 atoms, 4 k-points, 713 empty bands, 150 eV screening cutoff): 11 s on 16 vCPUs (AMD EPYC).", "Our DFT code, DD-RSH-CAM single point (8 atoms, 4×4×4 k-mesh): 26 s on 16 vCPUs (AMD EPYC).", "Our DFT code, DD-RSH-CAM's screened stand-in single point with band energies (8 atoms, 4×4×4 k-mesh, bands at 2 k-points): 59 s on 16 vCPUs (AMD EPYC).", "Our DFT code, r²SCAN single point (8 atoms, 4×4×4 k-mesh): 5 s on 4 vCPUs (Intel Xeon 6975P-C).", "Our DFT code, HSE06 single point with band energies (8 atoms, 4×4×4 k-mesh, bands at 2 k-points): 46 s on 16 vCPUs (AMD EPYC).", "Our DFT code, r²SCAN single point with band energies (8 atoms, 5×5×5 k-mesh, bands at 4 k-points): 10 s on 4 vCPUs (AMD EPYC).", "Our DFT code, r²SCAN DFPT Γ-point phonons, permittivity and Born charges with their ground state (8 atoms, 5×5×5 k-mesh, further k-points of its own for the field's response): 37 s on 16 vCPUs (AMD EPYC).", "pydefect, finite-size charge corrections, 14 runs: 2 to 3 s each on 4 vCPUs, summing to 34 s.", "Its runs, timed or not, include those on the perfect crystal, and the semilocal search for the defect's structures."]}}